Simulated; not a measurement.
{"formula": "TiV7O12", "space_group": "P1", "property": "surface energy and work function", "of": {"face": "(0 1 0)", "terminations": ["1.5 O (out of 2 O), with 2 O at 0.85 Å, 2 V at 1.05 Å and Ti at 1.61 Å beneath it as cut", "0.5 O (out of 2 O), with 2 O at 0.85 Å, 2 V at 1.06 Å and 2 V at 1.69 Å beneath it as cut"]}, "method": {"name": "r²SCAN on a slab", "program": "dft", "known_error": "In our r²SCAN tests on four faces of Fe and Ni, work functions were 0.25 to 1.0 eV too low, and Fe's mean surface energy matched measurement; other magnets' are untested."}, "notes": ["The slab was started in the crystal's magnetic order, and no other was tried at the face.", "The surface stress is rough: in our test on one face of a metal, it went from 0.8 to 1.9 N/m with the mesh and the thickness.", "The moments are sizes, for each element's outermost atoms, however deep those lie. Each is within a sphere whose radius is about 0.4 of its atom's shortest bond, so a change in that bond at the face changes the value by that alone.", "The cut shares one plane's atoms unevenly between the two sides, and a face that ends in a whole plane can have very different values.", "The cut breaks 21.7 V–O (1.96 to 2.09 Å) bonds per nm², for the two new faces together.", "The slab's two sides differ, so its energy and stress are their means, and any pair of numbers is in the order of the terminations.", "In r²SCAN+U (U = 1.4 eV on Ti and 1 eV on V) the crystal has a gap of 0.50 eV. Here it's relaxed and cut without the U, which our slabs keep only for closed shells, or for magnets with a clear gap. The slab's d or f electrons may still have settled in other orbitals than the crystal's, which isn't checked directly.", "The slab's atoms weren't shaken in DFT, so any distortion that orders the orbitals at the face may have been missed. In our tests with a U on six faces whose ions have a choice of orbitals, shaking lowered two surface energies, by 12 and 23%.", "The slab is bare and stoichiometric. A learned potential (PET-OMat) chose its cut and starting positions, from which r²SCAN relaxed it, with its middle held. A reconstruction may have been missed, and no other thickness was tried.", "The remaining notes are on the crystal's structure and ground state.", "r²SCAN can choose the wrong magnetic order, or give one to a crystal that really has none."], "caution": "The crystal's structure or ground state is in some doubt; see the notes after the results.", "values": {"mean_surface_energy_J_per_m2": 1.65, "work_function_eV": [4.66, 3.75], "mean_tensile_surface_stress_averaged_over_directions_N_per_m": 1.3, "outer_atoms_move_out_from_slab_middle_A": [{"O": -0.15}, {"O": -0.03}], "moment_within_spheres_of_topmost_atoms_μB": [{"V": 1.42}, {"V": 1.57}], "their_moment_within_spheres_in_the_crystal_μB": [{"V": 1.52}, {"V": 1.48}]}, "structure": {"cell": {"a": 4.962, "b": 5.496, "c": 7.413, "alpha": 97.65, "beta": 90.24, "gamma": 90}, "sites": [["Ti", "1a", -0.0033, 0.0019, -0.0048], ["V", "1a", -0.005, 0.4035, 0.3008], ["V", "1a", 0.4936, 0.5201, 0.4914], ["V", "1a", 0.4944, 0.8976, 0.7941], ["V", "1a", 0.4971, 0.5086, 0.9915], ["V", "1a", 0.502, 0.9005, 0.3031], ["V", "1a", 0.9914, 0.0203, 0.4903], ["V", "1a", 0.9952, 0.3942, 0.7959], ["O", "1a", 0.1505, 0.3634, 0.5518], ["O", "1a", 0.1503, 0.052, 0.2345], ["O", "1a", 0.1799, 0.7054, 0.8986], ["O", "1a", 0.3093, 0.1965, 0.8973], ["O", "1a", 0.336, 0.8631, 0.5517], ["O", "1a", 0.3394, 0.5547, 0.2356], ["O", "1a", 0.6472, 0.5515, 0.7397], ["O", "1a", 0.6608, 0.8622, 0.0465], ["O", "1a", 0.6773, 0.2136, 0.3949], ["O", "1a", 0.8125, 0.7097, 0.3944], ["O", "1a", 0.8449, 0.0486, 0.7411], ["O", "1a", 0.8423, 0.3547, 0.0449]], "relaxed_in": "r²SCAN", "starting_structure": "a guess, made by putting other elements into another crystal's structure, and relaxing or resizing it with learned potentials", "slab": {"atoms": 80, "thickness_A": 10.9, "surface_cell": {"a": 8.94, "b": 8.9, "gamma": 67.6}}}, "ground_state": {"method": "r²SCAN", "program": "dft", "energy_above_hull_meV_per_atom": 0, "magnetic_order": "antiferromagnetic"}, "notes_on_the_results": {"notes": ["Another cut of this face gives 1.67 J/m², as the mean of its two sides.", "Another cut of this face gives 1.62 J/m², as the mean of its two sides.", "The remaining notes are on the crystal's structure and ground state.", "Without a U, the gap in r²SCAN of a compound with moments on an open d shell can be several times too narrow."]}, "run_times": {"this_property": ["The learned potential PET-OMat, first guess at the structure, which DFT may not use (40 atoms): 12 s on 4 vCPUs (AMD EPYC).", "The learned potential PET-OMat, screening and relaxations of candidate slabs, 6 runs: from 12 s (at most 96 atoms) to 9.2 min (at most 160 atoms, 9 faces) on 16 vCPUs, summing to 19 min.", "r²SCAN relaxation in a fixed cell, 6 runs (spin-polarised, cell with vacuum): from 6.5 min (80 atoms, 28 k-points, 7 steps) to 17 min (120 atoms, 21 k-points, 8 steps) on 16 vCPUs (AMD EPYC), summing to 64 min.", "r²SCAN single point, 9 runs (spin-polarised): from 4.3 min (40 atoms, 588 k-points) to 19 min (120 atoms, 40 k-points, cell with vacuum) on 16 vCPUs (AMD EPYC), summing to 73 min.", "r²SCAN single point with band energies, 2 runs (80 atoms, 49 k-points, bands at 20 k-points, spin-polarised, cell with vacuum): 11 to 14 min each on 16 vCPUs (AMD EPYC).", "Together these used 48 vCPU-hours.", "These runs were for 6 cuts of its faces together."]}}